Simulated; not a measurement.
{"formula": "KB3H8", "space_group": "Cmcm", "property": "effective masses", "method": {"name": "r²SCAN without spin–orbit coupling or phonons, as the bare bands' conductivity masses, averaged over each edge's carriers at 300 K", "program": "The DFT code and BoltzTraP2 26.3.1", "known_error": "In our tests against HSE06 with spin–orbit coupling, r²SCAN's mean masses were 8% off for the electrons of 12 semiconductors and 13% off for the holes of nine, which were mostly too light."}, "notes": ["A carrier's mass is the harmonic mean over directions.", "The distance to the next band is the least at one k-point, among the states within 0.1 eV of the edge.", "Coordinates of k are in the reciprocal axes of the conventional cell.", "The remaining notes are on the crystal's structure and ground state.", "The gap in r²SCAN is typically 20 to 30% too narrow, by our tests."], "caution": "The crystal's structure or ground state is in some doubt; see the notes after the results.", "values": {"electron_mass_mₑ": 1.2, "electron_masses_by_direction_mₑ": {"along a": 0.84, "along c": 1.4, "along b": 1.9}, "electron_density_of_states_mass_mₑ": 2.3, "effective_density_of_conduction_states_at_300_K_per_cm3": 8.5e+19, "conduction_bottom_at": "zone-boundary point k = (0, 1, 0.5)", "distance_to_the_next_conduction_band_eV": 0.0, "hole_mass_mₑ": 2.0, "hole_masses_by_direction_mₑ": {"along a": 1.4, "along c": 1.5, "along b": 5.5}, "hole_density_of_states_mass_mₑ": 2.2, "effective_density_of_valence_states_at_300_K_per_cm3": 8.3e+19, "valence_top_at": "zone-boundary point k = (0, 1, 0)", "distance_to_the_next_valence_band_eV": 0.17}, "structure": {"cell": {"a": 7.243, "b": 7.974, "c": 8.046}, "sites": [["K", "4c", 0, 0.1657, 0.25], ["B", "4c", 0, 0.5912, 0.25], ["B", "8f", 0, 0.2172, 0.6383], ["H", "8f", 0, 0.3612, 0.5738], ["H", "8g", 0.1397, 0.5097, 0.25], ["H", "16h", 0.1408, 0.1552, 0.5872]], "relaxed_in": "r²SCAN", "starting_structure": "a measured one from the Crystallography Open Database"}, "ground_state": {"method": "r²SCAN", "program": "dft", "energy_above_hull_meV_per_atom": 56, "magnetic_order": "none"}, "notes_on_the_results": {"notes": ["Two bands meet at the conduction bottom, to within 5 meV.", "The remaining notes are on the crystal's structure and ground state.", "Its volume ends 6% smaller than in the measured structure from which it began, which is beyond the usual error."]}, "run_times": {"this_property": ["r²SCAN single point with band energies, 5 runs (24 atoms, 48 k-points): from 6 s (bands at 50 k-points) to 11 s (bands at 320 k-points) on 16 vCPUs (AMD EPYC), summing to 41 s.", "r²SCAN single point with band energies, 2 runs (24 atoms, 48 k-points): 6 s (bands at 6 k-points) and 8 s (bands at 1 k-point) on 4 vCPUs (AMD EPYC).", "BoltzTraP2, band interpolation and Boltzmann transport (24 atoms, 6 bands, 549 irreducible k-points): 24 s on 4 vCPUs (AMD EPYC).", "Together these used 13 vCPU-minutes."]}}